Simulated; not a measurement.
{"formula": "Ba2NH", "space_group": "R-3m", "property": "point defect", "of": {"defect": "N vacancy"}, "method": {"name": "r²SCAN supercell at one k-point, searched from several starting structures in PBEsol, relaxed in VASP, given its energies by single points in our DFT code, corrected for its size, and set against HSE06's band edges", "program": "VASP 6.6.1 for the supercells' structures, with our DFT code for their energies, our DFT code for the band edges and the permittivity, and pydefect 0.10.1 for the correction", "known_error": "Seven anion vacancies' levels were 0.6 eV from measured ones on average; formation energies were 0.5 eV off for Schottky and Frenkel pairs, nearly all in halides, and a like calculation of neutral oxygen vacancies was 0.8 eV off. All those tests but the oxygen vacancies' had VASP's energies for the supercells, and not our DFT code's. The cells weren't relaxed again in our DFT code, which would usually change the energies only slightly. A capture's relaxation and emission peak are more sensitive to that."}, "notes": ["Charges from +3 to +1 were calculated, in a supercell of 48 atoms whose images lie 10.8 Å apart. There, at one mean-value k-point, away from Γ, VASP relaxed five defect structures with PBEsol, and then, with r²SCAN, the best at each charge that the defect held. A relaxation stops, often at its first step in the second functional, once it is predicted to gain under 4 meV more in the first or 8 meV in the second, and that gain is counted. One that runs out of steps may have up to 50 meV left. The size correction (after Kumagai and Oba) uses a static permittivity of 15 to 105 by axis.", "The remaining notes are on the crystal's structure and ground state.", "A real form can lie above another if it is made at high pressure or temperature. DFT can also misrank two forms, as r²SCAN puts rutile above anatase, and hcp Co above bcc.", "The gap in r²SCAN is typically 20 to 30% too narrow, by our tests."], "caution": "Some of these results are doubtful; see the notes after them.", "values": {"host_band_gap_eV": 1.98, "stable_charges": [3, 2, 1, 0], "further_charges_may_be_stable": true, "transition_levels": [{"charges": "+3/+2", "above_valence_band_eV": null, "below_conduction_band_eV": null}, {"charges": "+2/+1", "above_valence_band_eV": 1.48, "below_conduction_band_eV": 0.51}, {"charges": "+1/0", "above_valence_band_eV": null, "below_conduction_band_eV": null}], "formation_energy_with_fermi_level_at_valence_band_top_eV": {"+3": null, "+2": -2.7, "+1": -1.22, "0": null}, "formation_energy_with_fermi_level_in_mid_gap_eV": null, "growth_for_these_energies": {"favours_the_defect": "most", "chemical_potentials_from_elements_at_0_K_eV": {"N": -1.55}, "in_equilibrium_with": ["solid BaH₂ from the Materials Project", "solid Ba₂N from the Materials Project"]}, "opposite_growth": {"chemical_potentials_from_elements_at_0_K_eV": {"N": -1.03}, "in_equilibrium_with": ["N₂ gas at 1000 K and 1 bar"], "adds_to_formation_energy_eV": 0.52}, "unpaired_electrons": {"+3": null, "+2": 1, "+1": 0}, "capture_of_a_carrier": {"charge_before": 1, "captures": "hole", "zero_phonon_line_eV": 1.48, "relaxation_energy_eV": 0.31, "mean_phonon_energy_meV": 61, "huang_rhys_factor": null, "classical_barrier_to_nonradiative_capture_eV": null, "emission_peak_if_radiative_eV": 1.16, "emission_width_at_300_K_eV": 0.36}}, "structure": {"cell": {"a": 4.008, "c": 20.714}, "sites": [["Ba", "6c", 0, 0, 0.2609], ["N", "3a", 0, 0, 0], ["H", "3b", 0, 0, 0.5]], "relaxed_in": "r²SCAN", "starting_structure": "a measured one from the Crystallography Open Database"}, "ground_state": {"method": "r²SCAN", "program": "our DFT code", "energy_above_hull_meV_per_atom": 13, "magnetic_order": "none"}, "notes_on_the_results": {"notes": ["Aligned by the mean electrostatic potential, HSE06's valence-band top lies 0.47 eV below r²SCAN's, and its conduction-band bottom 0.20 eV above r²SCAN's, whose gap is 1.31 eV with the supercell's settings. Unless it is said below, a deep level stays put while those edges move, so its depth changes by that edge's shift.", "The formation energies and levels are from single points in our DFT code with r²SCAN, at the same k-point, on the structures that VASP relaxed: the perfect cell's and the defect's at charges of +3, +2 and +1. The elements' energies are our DFT code's too, as the chemical potentials are. The structures, the spins, the orbitals that decide which states count, the band masses and the relaxation that follows a capture are VASP's. So are r²SCAN's own gap and band edges above.", "The level (+1/0) isn't settled: at a charge of 0, its electron might trap itself in so polar a crystal, and no distortion that would trap it was calculated. It isn't known whether the defect can turn negative.", "At a charge of +3, its 6 nearest Ba (at first 2.76 Å away) move about 0.3 Å outwards. At a charge of +2, with one unpaired electron and 86% of the atoms' spin on six Ba, its 6 nearest Ba (at first 2.76 Å away) move about 0.2 Å outwards. At a charge of +1, its 6 nearest Ba (at first 2.76 Å away) move about 0.15 Å outwards.", "At a charge of +1 the defect can capture a hole from the valence-band top, which frees 1.48 eV. The atoms then move, by 1.6 amu^½ Å in mass-weighted distance, and give 0.31 eV to phonons, so the emission peaks at 1.16 eV. Of that relaxation, 0.22 eV is the correction for the cell's size, mostly for the ions' polarisation beyond it. The motion and its forces are only those within the cell. By the forces that set off that motion, the phonons' mean energy is 61 meV. That makes the band 0.33 eV wide at half its height in the cold, and 0.36 eV at 300 K. The classical barrier to capture and the Huang–Rhys factor are too sensitive to the small forces that were left on the initial structure to be given. Any error in HSE06's gap passes into these energies. Stiff modes rule the phonons' mean energy, so a Huang–Rhys factor made from it would be a lower bound. In our tests in GaN, this method's emission peaks were 0.15 to 0.9 eV too low.", "These further numbers aren't settled. With a calculated band mass of 0.86 free-electron masses, a hydrogen-like model would bind the electron at a charge of 0 by under 0.01 eV.", "These numbers aren't settled, and are only for information. With the Fermi level at the valence-band top, the formation energy came out at 0.76 eV or less at a charge of 0. A bound isn't a run's energy, but that of the next charge with a weakly bound carrier added.", "H₂ and N₂ are taken as no richer than at 1000 K and 1 bar, and all else is at 0 K. With the Fermi level near enough to the valence-band top its energy is below zero, so it would form until it had pushed the Fermi level back.", "The level (+3/+2) lies inside r²SCAN's own valence band, and would leave the gap if it moved with that edge to HSE06's.", "Separate calculations, on this crystal or similar ones, suggest that, at a charge of +3, the vacancy may have a lower structure than this search found, in which an atom of another element has left its own site for the empty one. So the values that this is estimated to change most aren't given, and others may be off by some tenths of an eV. The other values and notes are for the structures that were found, which may persist behind a barrier that wasn't calculated.", "The remaining notes are on the crystal's structure and ground state.", "The crystal lies 13 meV per atom above another structure of this formula, one from OQMD in space group P-3m1."]}, "run_times": {"this_property": ["Our DFT code, r²SCAN single point, 2 runs (4 atoms): 6 s (108 k-points) and 7 s (400 k-points) on 4 vCPUs (AMD EPYC).", "Our DFT code, HSE06 single point with band energies (4 atoms, 196 k-points, bands at 5 k-points): 43 s on 16 vCPUs (AMD EPYC).", "Our DFT code, r²SCAN single point with band energies (4 atoms, 196 k-points, bands at 4 k-points): 6 s on 4 vCPUs (AMD EPYC).", "Our DFT code, r²SCAN DFPT Γ-point phonons, permittivity and Born charges with their ground state (4 atoms, 196 k-points, further k-points of its own for the field's response): 27 s on 4 vCPUs (AMD EPYC).", "Our DFT code, r²SCAN DFPT Γ-point phonons with their ground state (4 atoms, 784 k-points): 12 s on 16 vCPUs (AMD EPYC).", "pydefect, finite-size charge corrections, 10 runs: 2 to 4 s each on 4 vCPUs, summing to 26 s.", "Our DFT code, r²SCAN single point, 4 runs (1 k-point): from 18 s (48 atoms) to 28 s (47 atoms, spin-polarised, charged cell) on 4 vCPUs (Intel Xeon), summing to 87 s.", "Its runs, timed or not, include those on the perfect crystal, and any on an element, but not those behind its hull of competing phases."]}}